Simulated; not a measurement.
{"formula": "Ag3HfF9", "space_group": "Cc", "property": "a calculation that gave no result", "of": {"calculation": "a fit to the energies of spin orders", "settings": {"transition": "Néel"}}, "method": {"name": "a fit to the energies of spin orders, for the crystal as relaxed in r²SCAN", "program": "The DFT code for the ground state"}, "notes": ["The remaining notes are on the crystal's structure and ground state.", "r²SCAN can choose the wrong magnetic order, or give one to a crystal that really has none."], "caution": "Some of these results are doubtful; see the notes after them.", "structure": {"cell": {"a": 13.188, "b": 5.406, "c": 10.708, "beta": 109.9}, "sites": [["Ag", "4a", 0, 0.0096, 0], ["Ag", "4a", 0.0125, 0.4946, 0.263], ["Ag", "4a", 0.3043, -0.0379, 0.9029], ["Hf", "4a", 0.2233, 0.5031, 0.113], ["F", "4a", 0.0775, 0.6685, 0.1334], ["F", "4a", 0.1064, 0.3201, -0.058], ["F", "4a", 0.1809, 0.2293, 0.46], ["F", "4a", 0.2639, 0.1873, 0.7164], ["F", "4a", 0.154, 0.2414, 0.1895], ["F", "4a", 0.354, 0.3709, 0.2633], ["F", "4a", 0.4126, 0.1796, 0.5902], ["F", "4a", 0.3137, 0.3758, 0.011], ["F", "4a", 0.4434, 0.1555, 0.8915]], "relaxed_in": "r²SCAN", "starting_structure": "a calculated one from the Alexandria database"}, "ground_state": {"method": "r²SCAN", "program": "dft", "energy_above_hull_meV_per_atom": 56, "magnetic_order": "antiferromagnetic"}, "notes_on_the_results": {"notes": ["Those differ slightly, which adds to the error of any difference between the runs, and can by itself fail a check.", "The calculation in r²SCAN gave no ordering temperature. The couplings were to be fitted to the energies of collinear orders. 13 runs were made, in cells of up to 52 atoms, of which 4 are left out, for moments that changed their sizes or directions. The k-meshes have 32 to 64 points. That leaves too few to fix the couplings, so there are no values. Spins that turn over or change size with their order don't follow a Heisenberg model.", "The remaining notes are on the crystal's structure and ground state.", "The crystal's relaxation moved far from the starting structure.", "Against the structure on which the magnetic orders were first compared, the lowest one's relaxation strains the crystal by up to 1.2% and shifts atoms by up to 0.13 Å.", "Without a U, the gap in r²SCAN of a compound with moments on an open d shell can be several times too narrow."]}, "run_times": {"this_calculation": ["r²SCAN single point, 9 runs (spin-polarised): from 22 s (26 atoms, 64 k-points) to 75 s (52 atoms, 36 k-points) on 16 vCPUs, summing to 7.2 min.", "r²SCAN single point, 7 runs (spin-polarised): from 75 s (26 atoms, 64 k-points) to 6.8 min (52 atoms, 32 k-points) on 16 vCPUs (AMD EPYC), summing to 27 min.", "Together these used 9.0 vCPU-hours."]}}